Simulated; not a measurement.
{"subject": "Diffusion of one Mo adatom on Cu(100) with a quarter monolayer of C", "series": ["Adatoms on Cu(100) with a quarter monolayer of C, in which the adatom changes", "Mo adatoms on Cu(100), with a quarter monolayer of an adsorbate, in which the adsorbate changes"], "substrate": "The cell has Cu₈₀C₄ and one adatom, in 10.07 × 10.07 Å at 90°, and is 23.9 Å high. It was cut from the fcc crystal (a = 3.561 Å in r²SCAN+rVV10), with close-packed rows along x, and its lowest 32 atoms are held. The added element's arrangement is a chosen model, p(2×2) and begun in the fourfold hollows, and wasn't compared with others, such as mixed, clustered or misfitted ones. The clean slab was relaxed in each semilocal method, also from one random shake, which found nothing lower by over 0.02 eV. No other reconstruction was tried, whatever the real face does.", "method": {"r²SCAN+rVV10": "Plane-wave PAW in the DFT code, with a cutoff of 450 eV (the middle of a smooth one), 3 × 3 k-points centred on Γ, Gaussian smearing of 0.15 eV extrapolated to zero, and a dipole correction. Spin is collinear, with a free moment. Each site and saddle is converged to 0.03 eV/Å on DFT's own forces, and each saddle's DFT curvature along its path is negative or nearly zero, unless a doubt says otherwise. Forces had an SCF tolerance of 1e-6 eV an atom, which is looser than the default. Each energy had the default, and the program's search for lower electronic states.", "PBEsol": "Converged in the same way at its own lattice constant (+0.1%), with a cutoff of 420 eV. Its points began at r²SCAN+rVV10's, and it had no search of its own for other sites or paths.", "RPBE": "Converged in the same way at its own lattice constant (+3.2%), with a cutoff of 420 eV. r²SCAN+rVV10's points didn't give its barriers, so it had a search of its own, from those paths.", "search": "The learned potential PET-MAD-S v1.6.0 and then PET-OMat-S v1.0.0, corrected to this case's 21 r²SCAN+rVV10 points, proposed the structures. From 9 unlike places it found 3 sites and traced 3 paths between sites. Exchange with the surface's atoms isn't covered. Every energy here is DFT's, but which sites a saddle joins, and the stability of each point in other directions, rest on that corrected potential.", "left_out": "The energies have no zero-point or thermal part, and no spin–orbit coupling. The cell is neutral, and the surface has no defects but those named."}, "known_errors": ["No measurement on a strained, capped, alloyed or partly covered metal was compared. Against 87 measured barriers on flat faces, mostly of metals, r²SCAN+rVV10's median error is 26% (0.08 eV), more often too high than too low, which misses our mark of 20%. Between cases that share an adatom or a substrate and differ by over 0.1 eV, it has the right order in 169 of 186 pairs, with a mean error of 47% of the mean difference. The measurements have errors too, and those of different laboratories sometimes differ severalfold. On the 67 that all three have, the median errors are 25% in r²SCAN+rVV10, 26% in PBEsol and 19% in RPBE.", "Against 26 measured adsorption energies of metal atoms, nearly all on metals, r²SCAN+rVV10's median error is 26% (0.53 eV; always guessing the measured median gives 15%), and it binds too strongly in 21. That misses our mark of 10%.", "A harder search from other starts, begun on another potential, was made for 24 random cases of this sort. It changed none of 31 barriers by over 0.03 eV, and 2 more had a value in only one of the searches. Rearranged structures are only met by chance, and it met one over 0.1 eV below the usual search's lowest in 1 of those cases. In one its lowest site was 1.6 eV (20%) higher.", "In 15 random cases on flat metals, two more layers with a finer k-mesh and more vacuum changed barriers by a mean of 0.01 eV (2% of their mean size) and at most 0.03 eV, and adsorption energies by a mean of 0.04 eV (1% or less of their mean size) and at most 0.14 eV. In 1 case the larger cell gave no barrier. In one more the two cells' lowest sites were unlike structures, 2.8 eV apart.", "In 11 random cases on flat metals, a wider cell changed barriers by a mean of 0.01 eV (3% of their mean size) and at most 0.07 eV, and adsorption energies by a mean of 0.04 eV (1% of their mean size) and at most 0.11 eV. In one more the two cells' lowest sites were unlike structures, 1.1 eV apart."], "meanings": "An adsorption energy is from the clean slab and the free atom, and is negative where the atom binds. A barrier for hopping is the highest saddle on the lowest route that was found from the adatom's lowest site to a copy of it, less that site's energy. A structure counts as rearranged, and not as a site, if an atom of the slab has left its place, or if the adatom lies over 2 Å below where it would touch the slab from above (by covalent radii). The capping C isn't counted in that height, so a site may lie between the caps or under them. At a site the C may have moved to the next hollow, but not off the slab.", "doubts": ["Some of these results are doubtful; see the notes after them."], "energies_eV": {"barrier for hopping, in the easiest direction": {"r²SCAN+rVV10": 0.345, "PBEsol": 0.405, "RPBE": 1.734}, "adsorption energy": {"r²SCAN+rVV10": -3.575, "PBEsol": -4.403, "RPBE": -3.244}, "adsorption energy in the rearranged structure": {"r²SCAN+rVV10": -4.413}}, "agreement_between_methods": ["The barrier for hopping spans 1.389 eV among these 3 methods, or 168% of their mean size.", "The adsorption energy spans 1.159 eV among these 3 methods, or 31% of their mean size.", "They agree on the sign of each energy that more than one of them gives."], "routes_in_r²SCAN+rVV10": {"barrier for hopping, in the easiest direction": "Routes of this height span the whole plane. On the corrected potential one of them has 3 moves, of 2.6, 2.6 and 1.4 Å, and advances by (0.0, 5.0) Å."}, "sites_and_saddles_in_r²SCAN+rVV10": {"lowest site": {"place": "0.5 Å from a bridge", "nearest_neighbours_A": "1 C at 1.85, 2 Cu at 2.49", "height_over_the_clean_slab's_outermost_atom_A": 1.51, "most_displaced_atom_of_the_slab": "C, by 0.70 Å", "adatom's_Bader_charge_e": 0.77, "adatom's_Hirshfeld_moment_muB": 2.25, "cell's_moment_muB": 2.27, "change_in_the_work_function_eV": -0.78, "atoms_around_the_adatom_A": "Mo 0.00 0.00 0.00; C -1.66 0.00 -0.83; Cu -0.63 -1.36 -1.99; Cu -0.63 1.36 -1.99; Cu 1.80 -1.29 -1.73; Cu 1.80 1.29 -1.73; C 3.16 0.00 -1.45; Cu -3.07 -1.22 -1.74; Cu -3.07 1.22 -1.74; Cu 0.67 0.00 -3.69; Cu -1.86 0.00 -3.73; Cu -0.50 -3.74 -1.83; Cu -0.50 3.74 -1.83"}, "saddle of the hop": {"energy_over_the_lowest_site_eV": 0.345, "place": "0.3 Å from the site atop an atom", "nearest_neighbours_A": "1 C at 1.83, 1 Cu at 2.39", "height_over_the_clean_slab's_outermost_atom_A": 1.64, "most_displaced_atom_of_the_slab": "C, by 0.69 Å", "adatom's_Bader_charge_e": 0.74, "adatom's_Hirshfeld_moment_muB": 2.49, "cell's_moment_muB": 2.41, "change_in_the_work_function_eV": -0.83, "adatom's_rough_share_of_the_motion_along_the_path": 0.91, "atoms_around_the_adatom_A": "Mo 0.00 0.00 0.00; C -1.10 -1.11 -0.95; Cu 0.15 0.14 -2.39; Cu -2.33 0.17 -1.90; Cu 0.17 -2.33 -1.90; Cu 0.28 2.48 -1.81; Cu 2.49 0.27 -1.80; Cu -2.33 -2.34 -1.89; Cu -2.31 2.60 -1.91; Cu 2.61 -2.32 -1.92"}, "rearranged structure": {"energy_over_the_lowest_site_eV": -0.837, "nearest_neighbours_A": "1 C at 1.82, 1 C at 1.89, 1 Cu at 2.39, 1 Cu at 2.70", "height_over_the_clean_slab's_outermost_atom_A": 1.56, "most_displaced_atom_of_the_slab": "C, by 2.39 Å, with its neighbours 1 Mo at 1.82, 1 Cu at 1.91 Å", "adatom's_Bader_charge_e": 1.04, "adatom's_Hirshfeld_moment_muB": 0.0, "change_in_the_work_function_eV": -0.89, "atoms_around_the_adatom_A": "Mo 0.00 0.00 0.00; C -1.38 1.00 -0.63; C 1.46 0.73 -0.96; Cu 0.37 -0.54 -2.30; Cu 0.10 2.04 -1.76; Cu -2.14 -0.45 -1.81; Cu 0.14 -2.85 -1.77; Cu 2.84 -0.45 -1.79; Cu -2.43 2.07 -1.81; Cu 2.64 2.03 -1.84; Cu -1.06 0.82 -3.77; Cu -2.31 -2.91 -1.86; Cu 1.52 0.84 -3.82"}}, "in_the_other_searches": {"RPBE": {"lowest site": {"place": "0.5 Å from a bridge", "nearest_neighbours_A": "1 C at 1.85, 2 Cu at 2.52", "size_of_the_adatom's_moment_muB": 1.94}, "saddle of the easiest hop": {"place": "0.8 Å from the site atop an atom", "nearest_neighbours_A": "1 Cu at 2.47, 2 Cu at 2.77", "size_of_the_adatom's_moment_muB": 4.03}}}, "clean_surface": {"work_function_eV": {"r²SCAN+rVV10": 5.07, "PBEsol": 5.06, "RPBE": 4.74}, "top_layer's_d_band_centre_from_the_Fermi_level_eV": {"r²SCAN+rVV10": {"Cu": -3.12}}}, "free_atom": {"moment_muB": {"r²SCAN+rVV10": 6.0, "PBEsol": 6.0, "RPBE": 6.0}}, "notes_on_the_results": {"doubts": ["The search met a structure in which the atom has gone beneath the surface, or displaced or reacted with its atoms, and which is 0.84 eV lower in r²SCAN+rVV10 and 1.03 eV lower in RPBE. So any barriers are those of a metastable adatom, and the barrier to that structure, which wasn't calculated, may be lower.", "In RPBE a path between sites that is lower than the hop leads down into a rearranged structure, on the corrected potential. It wasn't counted as a hop, so the atom may well sink or react before it hops, and no rates are given."]}, "run_times": ["r²SCAN+rVV10 relaxation of a bulk metal in the DFT code (1 atoms): 8 s on 8 vCPUs (AMD EPYC).", "r²SCAN+rVV10 relaxation of a clean slab (84 atoms): 483 s on 16 vCPUs (AMD EPYC).", "search for sites and paths on the learned potential PET-MAD-S v1.6.0 (85 atoms): 490 s on 8 vCPUs (AMD EPYC).", "r²SCAN+rVV10 single points that steer the search in the DFT code, 6 runs (85 atoms): 297 to 1,246 s each on 16 vCPUs (AMD EPYC, Intel Xeon).", "search for sites and paths on the learned potential PET-OMat-S v1.0.0, corrected to the DFT points so far, 9 runs (85 atoms): 113 to 675 s each on 8 vCPUs (AMD EPYC, Intel Xeon).", "r²SCAN+rVV10 points that settle a minimum, and its search for lower states, in the DFT code, 2 runs (85 atoms): 1,149 to 1,627 s each on 16 vCPUs (Intel Xeon).", "r²SCAN+rVV10 points that settle a saddle, and its search for lower states, in the DFT code, 2 runs (85 atoms): 821 to 1,359 s each on 16 vCPUs (AMD EPYC, Intel Xeon).", "r²SCAN+rVV10 single point of a clean slab, with the search for lower states, in the DFT code (84 atoms): 412 s on 16 vCPUs (AMD EPYC).", "r²SCAN+rVV10 states of a free atom in the DFT code (1 atoms): 25 s on 8 vCPUs (AMD EPYC).", "r²SCAN+rVV10 single points for the adatom's vibrations in the DFT code, 2 runs (85 atoms): 933 to 2,020 s each on 16 vCPUs (AMD EPYC, Intel Xeon).", "PBEsol relaxation of a bulk metal in the DFT code (1 atoms): 7 s on 8 vCPUs (AMD EPYC).", "PBEsol relaxation of a clean slab, 2 runs (84 atoms): 35 to 234 s each on 16 vCPUs (AMD EPYC).", "PBEsol single point of a clean slab, with the search for lower states, in the DFT code (84 atoms): 226 s on 16 vCPUs (AMD EPYC).", "PBEsol states of a free atom in the DFT code (1 atoms): 10 s on 8 vCPUs (AMD EPYC).", "PBEsol points that settle a minimum, and its search for lower states, in the DFT code (85 atoms): 469 s on 16 vCPUs (Intel Xeon).", "PBEsol points that settle a saddle, and its search for lower states, in the DFT code, 2 runs (85 atoms): 1,091 to 1,416 s each on 16 vCPUs (AMD EPYC 9755, Intel Xeon).", "RPBE relaxation of a bulk metal in the DFT code (1 atoms): 6 s on 8 vCPUs (AMD EPYC).", "RPBE relaxation of a clean slab, 2 runs (84 atoms): 21 to 281 s each on 16 vCPUs (AMD EPYC).", "RPBE single point of a clean slab, with the search for lower states, in the DFT code (84 atoms): 268 s on 16 vCPUs (AMD EPYC).", "RPBE states of a free atom in the DFT code (1 atoms): 9 s on 8 vCPUs (AMD EPYC).", "RPBE points that settle a minimum, and its search for lower states, in the DFT code, 5 runs (85 atoms): 345 to 1,804 s each on 16 vCPUs (AMD EPYC 9755, Intel Xeon).", "RPBE points that settle a saddle, and its search for lower states, in the DFT code, 6 runs (85 atoms): 491 to 2,105 s each on 16 vCPUs (AMD EPYC 9755, Intel Xeon).", "RPBE single points that steer the search in the DFT code, 3 runs (85 atoms): 144 to 432 s each on 16 vCPUs (Intel Xeon)."]}